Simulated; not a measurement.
{"formula": "Sr4Zn3F14", "space_group": "P-62m", "property": "pair of antisites", "of": {"defect": "Sr and Zn on each other's sites", "charge": 0}, "method": {"name": "r²SCAN supercell, relaxed in a fixed cell", "program": "dft", "known_error": "It wasn't checked against measurement; in our tests larger cells changed it by up to 0.52 eV, and may change it by more where the two atoms aren't neighbours or leave their sites."}, "notes": ["Two nearby atoms of unlike elements, from among Sr and Zn, were exchanged in a supercell of 126 atoms that repeats every 11.7 Å, and all atoms were relaxed in the fixed cell.", "Only the neutral defect was calculated, though in a crystal with a gap a charged one may cost less.", "An element's sites are numbered in the order in which the structure lists them.", "The remaining notes are on the crystal's structure and ground state.", "The gap of a halide in r²SCAN is typically 25 to 35% too narrow, by our tests."], "caution": "Some of these results are doubtful; see the notes after them.", "structure": {"cell": {"a": 6.763, "c": 7.115}, "sites": [["Sr", "2c", "1/3", "2/3", 0], ["Sr", "2e", 0, 0, 0.2382], ["Zn", "3g", 0.4582, 0, 0.5], ["F", "2d", "1/3", "2/3", 0.5], ["F", "3f", 0.7333, 0, 0], ["F", "3g", 0.7586, 0, 0.5], ["F", "6i", 0.3903, 0, 0.2325]], "relaxed_in": "r²SCAN", "starting_structure": "a measured one from the Crystallography Open Database"}, "values": {"energy_to_exchange_two_nearby_atoms_eV": 1.91}, "ground_state": {"method": "r²SCAN", "program": "dft", "energy_above_hull_meV_per_atom": 6, "magnetic_order": "none"}, "notes_on_the_results": {"notes": ["Another defect let the crystal relax to a form that is 2 meV per atom lower, so the crystal is unstable at 0 K, and these numbers are for the undistorted form.", "The cheapest pair is Sr2–Zn (4.11 Å), whose exchange takes 1.91 eV.", "The mean distance to the atoms that were nearest to each site goes from 2.53 to 2.38 Å with Zn on Sr2's site (9 F, which end at 2.03 to 2.88 Å) and from 1.98 to 2.34 Å with Sr on Zn's site (5 F). Those atoms are each site's nearest before the swap, and needn't be so afterwards. The distances that shorten by 0.4 Å or more, to under 3.6 Å, are 2 F–Sr from 3.56 to 2.83 Å, 3 F–Zn from 2.48 to 2.05 Å, 2 F–Sr from 3.56 to 3.07 Å, 1 F–F from 3.31 to 2.88 Å, 2 F–F from 3.56 to 2.89 Å, 1 F–F from 3.56 to 3.00 Å and 4 more, which may include new bonds. In all, 2 F move by 0.7 Å.", "The crystal's gap in r²SCAN is 5.65 eV, and the swap leaves no level deep in it, and no free electrons or holes.", "A learned potential (PET-OMat) finds the crystal itself ready to distort, which may be its own error, so DFT started from the undistorted crystal. Other minima weren't looked for, and one may be lower. Also relaxed: another Sr2–Zn (4.11 Å), at the same energy; a third Sr2–Zn (4.11 Å), at the same energy; a fourth Sr2–Zn (4.11 Å), at the same energy; Sr2–Zn (3.62 Å), 0.14 eV higher; another Sr2–Zn (3.62 Å), 0.14 eV higher; a third Sr2–Zn (3.62 Å), 0.14 eV higher; a fourth Sr2–Zn (3.62 Å), 0.14 eV higher; Sr1–Zn (4.07 Å), 0.16 eV higher; another Sr1–Zn (4.07 Å), 0.16 eV higher.", "The remaining notes are on the crystal's structure and ground state.", "The crystal's relaxation began in space group Cm with 21 atoms in the primitive cell, and ended within 0.03 Å of the higher symmetry of space group P-62m."]}, "run_times": {"this_property": ["The learned potential PET-OMat, relaxations of a supercell with an antisite pair (126 atoms, 10 defect positions): 3.0 min on 16 vCPUs (AMD EPYC).", "r²SCAN relaxation in a fixed cell, 11 runs (126 atoms, 4 k-points): from 39 s (6 steps) to 1.7 min (12 steps) on 16 vCPUs (AMD EPYC), summing to 11 min.", "r²SCAN single point, 29 runs: from 15 s (21 atoms, 96 k-points) to 1.8 min (126 atoms, 16 k-points) on 16 vCPUs (AMD EPYC), summing to 27 min.", "r²SCAN single point (21 atoms, 24 k-points): 13 s on 4 vCPUs (AMD EPYC).", "Together these used 11 vCPU-hours.", "Its runs, timed or not, include those on the perfect crystal."]}}